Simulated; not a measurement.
{"formula": "LaBiOS2", "space_group": "P4/nmm", "property": "Raman spectrum", "method": {"name": "harmonic modes at Γ, from force constants by displacements in r²SCAN+rVV10, and Born charges and Raman tensors by perturbation theory in r²SCAN, with Placzek's formula for a powder's areas at 532 nm and 300 K, off resonance", "program": "The DFT code, with our own scripts for the modes, their symmetries and their areas", "known_error": "In our tests on 40 insulators, half of 110 measured Raman lines were met within 1.4%, and nine in ten within 7%; none of those crystals had an imaginary mode at Γ."}, "notes": ["Strongest means of largest area. Widths aren't calculated, and a narrow line may stand taller.", "A mode whose frequency is imaginary or zero has no Raman strength.", "Only a few kinds of bond are examined in naming a mode's motion, so it may also stretch others.", "A negative frequency is an imaginary one.", "The vibrations are calculated without spin–orbit coupling, which can shift them with such heavy atoms.", "The remaining notes are on the crystal's structure and ground state.", "The ground state's two gaps alone don't show whether spin–orbit coupling has inverted the bands.", "Without spin–orbit coupling, the gap in r²SCAN+rVV10 of a compound of Pb, Bi or Po can be far wider than the real one, as it is in PbTe and Bi₂Te₃.", "With spin–orbit coupling a gap in r²SCAN+rVV10 is usually too narrow, unless the bands are inverted, so it needn't be nearer the real one than the gap without."], "caution": "Some of these results are doubtful; see the notes after them.", "values": {"lines_allowed_by_symmetry": 10, "strongest_line_cm-1": null, "strongest_line_percent_of_area": null, "strongest_line_efficiency_1e-9_per_cm_per_sr": null, "total_efficiency_1e-9_per_cm_per_sr": null, "lines": [{"frequency_cm-1": -68, "symmetry": "Eg", "area_percent_of_strongest": null, "kinetic_energy_and_motion": "S 75%, Bi 25%; stretches Bi–S"}, {"frequency_cm-1": 35, "symmetry": "Eg", "area_percent_of_strongest": null, "kinetic_energy_and_motion": "Bi 74%, S 26%"}, {"frequency_cm-1": 70, "symmetry": "A1g", "area_percent_of_strongest": null, "kinetic_energy_and_motion": "Bi 85%"}, {"frequency_cm-1": 109, "symmetry": "Eg", "area_percent_of_strongest": null, "kinetic_energy_and_motion": "La 74%, S 26%"}, {"frequency_cm-1": 129, "symmetry": "A1g", "area_percent_of_strongest": null, "kinetic_energy_and_motion": "S 93%"}, {"frequency_cm-1": 164, "symmetry": "Eg", "area_percent_of_strongest": null, "kinetic_energy_and_motion": "S 74%, La 26%"}, {"frequency_cm-1": 194, "symmetry": "A1g", "area_percent_of_strongest": null, "kinetic_energy_and_motion": "La 97%"}, {"frequency_cm-1": 313, "symmetry": "B1g", "area_percent_of_strongest": null, "kinetic_energy_and_motion": "O 100%; stretches La–O"}, {"frequency_cm-1": 365, "symmetry": "A1g", "area_percent_of_strongest": null, "kinetic_energy_and_motion": "S 91%; stretches Bi–S"}, {"frequency_cm-1": 445, "symmetry": "Eg", "area_percent_of_strongest": null, "kinetic_energy_and_motion": "O 100%; stretches La–O"}], "optical_modes_by_where_symmetry_allows_them": {"Raman": "4A1g + B1g + 5Eg", "infrared": "4A2u + 4Eu"}, "mean_electronic_permittivity": 11.58}, "structure": {"origin_choice": 2, "cell": {"a": 4.031, "c": 13.976}, "sites": [["La", "2c", 0.25, 0.25, 0.0895], ["Bi", "2c", 0.25, 0.25, 0.6303], ["O", "2a", 0.75, 0.25, 0], ["S", "2c", 0.25, 0.25, 0.3902], ["S", "2c", 0.25, 0.25, 0.8084]], "relaxed_in": "r²SCAN+rVV10", "starting_structure": "a calculated one from the Materials Project"}, "ground_state": {"method": "r²SCAN+rVV10", "program": "dft", "energy_above_hull_meV_per_atom": 0, "magnetic_order": "none"}, "notes_on_the_results": {"notes": ["Its lines under 50 cm⁻¹ aren't counted among the strongest, in the shares or in the efficiencies. They lie close to the laser's own line, and their areas go nearly as the inverse square of an unsure frequency. As calculated, and in percent of the strongest line above 50 cm⁻¹, the area is 98 at 35 cm⁻¹.", "By the unsettled areas, the line of largest area above 50 cm⁻¹, at 365 cm⁻¹ and of symmetry A1g, has an efficiency of 2562 × 10⁻⁹ per cm and steradian, and 33% of the area of all the lines above 50 cm⁻¹. Together, they have 7737 × 10⁻⁹ per cm and steradian.", "The line at 129 cm⁻¹ is 97% as strong as the strongest, so a small error could make them change places.", "No strongest line or area counts as a value, since the structure is unstable as calculated.", "In the vibration at 365 cm⁻¹, with the largest move of an atom taken as 0.1 Å, the first-order changes of length include 0.00 to +0.11 Å for Bi–S (2.49 to 2.86 Å long, and changing most at 2.49) and −0.05 Å for La–S (3.19 Å long).", "For the three strongest lines above 50 cm⁻¹ by the unsettled areas, the sites with at least 15% of the kinetic energy are: S2 (90%) in the A1g line at 365 cm⁻¹; S1 (92%) in the A1g line at 129 cm⁻¹; Bi (85%) in the A1g line at 70 cm⁻¹. An element's sites are numbered in the structure's order.", "With a least direct gap of only 1.02 eV in r²SCAN+rVV10, the Raman strengths are rough, and in our test a gap of 1.2 eV gave ZnO the wrong strongest line. They grow fast as a gap narrows, so any error in the gap shows in them, and a laser of 2.33 eV that is near the real gap, or above it, gives other strengths, by resonance.", "An imaginary frequency means that in r²SCAN+rVV10 the crystal would distort along that vibration. Moving the atoms along the vibration at 74i cm⁻¹ would lower the space group to Aem2 or Pmn2_1, or further, depending on how its components are combined.", "An imaginary mode, Eu at 74i cm⁻¹, isn't Raman-active, and so isn't among the lines.", "Its harmonic spectrum, by frozen waves, has a mode of 74i cm⁻¹ at Z, so the crystal may distort at 0 K, and all of this is for the undistorted structure.", "The remaining notes are on the crystal's structure and ground state.", "Learned potentials relaxed some other structures of this formula and put them higher, and DFT didn't calculate them, so one may still be lower."]}, "run_times": {"this_property": ["r²SCAN+rVV10 finite-difference Γ-point phonons with their ground state (10 atoms, 128 k-points): 45 s on 16 vCPUs (AMD EPYC).", "r²SCAN DFPT permittivity and Born charges with their ground state (10 atoms, 128 k-points, 1,024-point k-mesh for the density and further k-points of its own for the field's response): 32 s on 16 vCPUs (AMD EPYC).", "r²SCAN DFPT Raman tensors and χ⁽²⁾ with their ground state (10 atoms, 72 k-points, 507-point k-mesh for the density and further k-points of its own for the field's response): 4.1 min on 16 vCPUs (AMD EPYC).", "Together these used 86 vCPU-minutes."]}}